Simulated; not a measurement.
{"formula": "In3AlAs4", "space_group": "P-43m", "property": "effective masses", "method": {"name": "r²SCAN+rVV10 without spin–orbit coupling or phonons, as the bare bands' conductivity masses, averaged over each edge's carriers at 300 K", "program": "The DFT code and BoltzTraP2 26.3.1", "known_error": "In our tests against HSE06 with spin–orbit coupling, r²SCAN's mean masses were 8% off for the electrons of 12 semiconductors and 13% off for the holes of nine, which were mostly too light."}, "notes": ["The distance to the next band is the least at one k-point, among the states within 0.1 eV of the edge.", "Spin–orbit coupling on its heavy atoms can change the masses markedly.", "Spin–orbit coupling splits a degenerate valence top, and in our tests on nine cubic crystals made the holes' density-of-states mass 1.8 times lighter."], "caution": "The crystal's structure or ground state is in some doubt; see the notes after the results.", "values": {"electron_mass_mₑ": 0.06, "electron_density_of_states_mass_mₑ": 0.056, "effective_density_of_conduction_states_at_300_K_per_cm3": 3.3e+17, "conduction_bottom_at": "Γ", "distance_to_the_next_conduction_band_eV": 1.07, "hole_mass_mₑ": 0.51, "hole_density_of_states_mass_mₑ": 2.0, "effective_density_of_valence_states_at_300_K_per_cm3": 7.2e+19, "valence_top_at": "Γ", "distance_to_the_next_valence_band_eV": 0.0}, "structure": {"cell": {"a": 5.972}, "sites": [["In", "3c", 0, 0.5, 0.5], ["Al", "1a", 0, 0, 0], ["As", "4e", 0.2391, 0.2391, 0.2391]], "relaxed_in": "r²SCAN+rVV10", "starting_structure": "an ordered model of a disordered alloy, made by putting other elements into a structure from the Materials Project or the Crystallography Open Database and relaxing it with the learned potential PET-OMat"}, "ground_state": {"method": "r²SCAN+rVV10", "program": "dft", "energy_above_hull_meV_per_atom": 8, "magnetic_order": "none"}, "notes_on_the_results": {"notes": ["Three bands meet at the valence top.", "The remaining notes are on the crystal's structure and ground state.", "At its size, the gap in r²SCAN+rVV10 is typically 20 to 40% too narrow, by our tests, and can be under half the real one."]}, "run_times": {"this_property": ["r²SCAN+rVV10 single point with band energies, 3 runs (8 atoms, 108 k-points): from 7 s (bands at 1 k-point) to 16 s (bands at 81 k-points) on 4 vCPUs (AMD EPYC), summing to 31 s.", "r²SCAN+rVV10 single point with band energies, 4 runs (8 atoms, 108 k-points): from 8 s (bands at 167 k-points) to 15 s (bands at 320 k-points) on 16 vCPUs (AMD EPYC), summing to 45 s.", "BoltzTraP2, band interpolation and Boltzmann transport (8 atoms, 4 bands, 481 irreducible k-points): 11 s on 4 vCPUs (AMD EPYC).", "Together these used 15 vCPU-minutes."]}}